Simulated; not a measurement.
{"formula": "Sr3Ce2ThN6", "space_group": "C2/m", "property": "spin–orbit splittings at the band edges", "method": {"name": "r²SCAN with spin–orbit coupling", "program": "dft", "known_error": "In our tests on 11 semiconductors with no atom heavier than tellurium, r²SCAN's split-off energies were typically 5% under the measured ones (in Carrier and Wei, arXiv:cond-mat/0403409), while its gaps are usually too narrow, and its spin splittings have had only one test against measurement (Sakano et al., arXiv:1205.3005)."}, "notes": ["The bands, and so the gap, were made self-consistent with spin–orbit coupling, with no atom moved.", "The crystal has an inversion, which with time reversal keeps every level twofold, so no band's spins are split.", "Coordinates of k are in the reciprocal axes of the conventional cell.", "The remaining notes are on the crystal's structure and ground state.", "The gap in r²SCAN is typically 20 to 30% too narrow, by our tests.", "With spin–orbit coupling a gap in r²SCAN is usually too narrow, so it needn't be nearer the real one than the gap without."], "values": {"r²SCAN_gap_without_the_coupling_eV": 1.39, "r²SCAN_gap_with_the_coupling_eV": 1.19, "valence_top_at": "zone-boundary point k = (0, 1, 0)", "conduction_bottom_at": "near k = (0.72, 0, −0.37)", "valence_spin_splitting_meV": 0, "valence_spin_splitting_coefficient_α_eV_Å": 0, "conduction_spin_splitting_meV": 0, "conduction_spin_splitting_coefficient_α_eV_Å": 0}, "structure": {"cell": {"a": 6.353, "b": 11.003, "c": 6.381, "beta": 109.37}, "sites": [["Sr", "2a", 0, 0, 0], ["Sr", "4g", 0, 0.3313, 0], ["Ce", "4h", 0, 0.1664, 0.5], ["Th", "2d", 0, 0.5, 0.5], ["N", "4i", 0.2316, 0, 0.7084], ["N", "8j", 0.2383, 0.3312, 0.7084]], "relaxed_in": "r²SCAN", "starting_structure": "a calculated one from the Alexandria database"}, "ground_state": {"method": "r²SCAN", "program": "dft", "energy_above_hull_meV_per_atom": 3, "magnetic_order": "none"}, "notes_on_the_results": {"notes": ["Without the coupling, neither edge is a threefold level that lies clear of the other bands, so no split-off energy is given."]}, "run_times": {"this_property": ["r²SCAN+SOC single point with band energies (12 atoms, 36 k-points, with a search for the band edges over many further k-points): 13 s on 16 vCPUs (AMD EPYC)."]}}